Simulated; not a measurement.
{"property": "binding energies and charge levels of a defect pair", "host": "3C-SiC", "formula": "SiC", "space_group": "F-43m", "defect": "O on a site of C next to P on a site of Si", "symbol": "O_C–P_Si", "method": "The defects' values and the gaps are calculated by DFT, and not measured. The main ones are the hybrid HSE06's, with r²SCAN's beside them where those were obtained. The program is the DFT code, a plane-wave PAW code, at 420 eV, with one mean-value k-point in each supercell. In every functional the cell is held at r²SCAN's lattice, and the host's sites and the distances between them are r²SCAN's. At each charge r²SCAN relaxed many starts in the small cell (sites, bonds made or broken, spins and random moves), and the best of those in the main cell. HSE06 then relaxed the best few at the charges that might be stable, with further starts where a carrier might settle on one atom. In the main cell the lowest states' energies add r²SCAN's change from that k-point to a 2×2×2 mesh. Charged cells have Kumagai and Oba's correction (Phys. Rev. B 89, 195205), by our own code, with the static permittivity. Band edges are the perfect crystal's in the same functional, a hybrid's from a coarse mesh plus r²SCAN's change to a fine one, and they aren't shifted to the measured gap. As a check of the size, r²SCAN's lowest structures were relaxed again in the large cell. There is no spin–orbit coupling, dispersion term or vibrational energy. Each run's spin is collinear and fixed. Open shells with no net spin were tried only on dangling bonds in a covalent crystal, or where some moments had turned over by themselves. Holes on separate anions were mostly tried only with parallel spins, so their net spin is undecided.", "known_error": "Against 60 measured levels of pairs, most of them in Si and none a deep one in an oxide, this method's HSE06 missed by 0.09 eV on average and by at most 0.42, so close levels or spins may be in the wrong order, and 14 of the 60 came out metastable or at or beyond a band's edge. Against 18 measured binding energies HSE06 missed by 0.21 eV on average and by at most 0.74, nearly always binding too strongly. Other functionals' values weren't checked against measurements. Levels in wide-gap oxides and nitrides are probably less sure, since they move with the share of exact exchange. The large cell moved about 95% of r²SCAN's levels and bindings by 0.09 eV or less, though it tends to move a layered host's further. Searching 61 defects again, with three times the random moves, found a lower state in HSE06 for 5 of them, by 0.2 to 0.5 eV, and at 7 of 183 stable charges.", "definitions": "The two parts are nearest neighbours of their kinds of site, and an interstitial lies beside its partner or on an atom beside it. A binding energy is the separate parts' energy less the pair's, so it's positive where they attract. At a fixed charge the parts share it in the cheapest way that their counted states allow, which may leave a hole (h⁺) or an electron (e⁻) to the crystal. At a given Fermi level each has its own stable charge, and electrons come and go at that level. A neutral defect is the lowest of its neutral state and its charged ones with their carriers given to the crystal, at the band's edge or self-trapped. Each charge has the lowest sites, shape and spin that were found for it, so a level may join states on unlike sites. Levels are thermodynamic. Stable charges, structures and unlabelled values are HSE06's. A level at or just beyond an edge is of a localised state, and may lie inside the real gap, above all where HSE06's is too narrow. Another functional's values are for the same charges, from its own valence band, and may lie outside its own gap. They're left out where no such state was obtained in it, or its lowest isn't counted. A state isn't counted if a carrier has over 30% of its weight spread on the far half of the atoms, so shallow, hydrogen-like levels are missing, and such a donor or acceptor shows as charged across the gap. Nor is one in which the host breaks down at an extreme charge, by joining its anions with more holes than the parts bring or by further atoms leaving their sites, though most that have a milder charge's shape do count, as do most pairs with v_O at +2. Such states weren't searched in full. A state's energy is its cell's less the perfect cell's, with its electrons exchanged at the valence band's top and no reservoir for its atoms. Its nearest atoms are in Å from its middle. An atom's moment is the spin in its share of the cell, which can be a neighbour's dangling bond's. A small v is a vacancy.", "notes_with_values_in_HSE06_unless_they_name_another_method": [], "band_gap_eV": {"HSE06": 2.23, "r2SCAN": 1.71}, "binding_energies": {"at_fixed_charge": [{"reaction": "O_C(+2) + P_Si(+1) → O_C–P_Si(+3)", "binding_eV": {"HSE06": -1.69, "r2SCAN": -1.55, "r2SCAN_in_the_large_cell": -1.56}}, {"reaction": "O_C(+1) + P_Si(+1) → O_C–P_Si(+2)", "binding_eV": {"HSE06": -0.11, "r2SCAN": -0.07, "r2SCAN_in_the_large_cell": -0.1}}, {"reaction": "O_C(0) + P_Si(+1) → O_C–P_Si(+1)", "binding_eV": {"HSE06": 1.07, "r2SCAN": 0.98, "r2SCAN_in_the_large_cell": 0.88}}], "by_fermi_level_in_HSE06": [{"fermi_level": "the valence band's top", "reaction": "O_C(+2) + P_Si(+1) → O_C–P_Si(+3)", "binding_eV": {"HSE06": -1.69}}, {"fermi_level": "mid-gap", "reaction": "O_C(+2) + P_Si(+1) + 2 e⁻ → O_C–P_Si(+1)", "binding_eV": {"HSE06": -0.8}}, {"fermi_level": "the conduction band's bottom", "reaction": "O_C(0) + P_Si(+1) → O_C–P_Si(+1)", "binding_eV": {"HSE06": 1.07}}], "between_neutral_defects_in_HSE06": {"binding_eV": {"HSE06": 1.07}, "with_their_carriers_in_the_crystal": ["O_C–P_Si(+1)", "P_Si(+1)"]}, "further_apart_in_r2SCAN": {"charge": 3, "about": "Some pairings beyond nearest neighbours, on the nearest pair's kinds of site, each relaxed once at its spin, with no search. A negative energy means that it's bound more strongly.", "pairings": [{"sites_apart_Å": 3.61, "energy_above_the_nearest_pair_eV": {"r2SCAN": -0.84}}]}}, "stable_charges_in_HSE06": [3, 2, 1], "charge_transition_levels": [{"transition": "(+3/+2)", "above_valence_band_eV": {"HSE06": 0.31, "r2SCAN": -0.05, "r2SCAN_in_the_large_cell": -0.07}, "below_conduction_band_in_HSE06_eV": 1.92}, {"transition": "(+2/+1)", "above_valence_band_eV": {"HSE06": 1.03, "r2SCAN": 0.7, "r2SCAN_in_the_large_cell": 0.68}, "below_conduction_band_in_HSE06_eV": 1.2}], "parts_alone": {"O_C": {"stable_charges_in_HSE06": [2, 1, 0], "charge_transition_levels": [{"transition": "(+2/+1)", "above_valence_band_eV": {"HSE06": 1.89, "r2SCAN": 1.44, "r2SCAN_in_the_large_cell": 1.39}, "below_conduction_band_in_HSE06_eV": 0.34}, {"transition": "(+1/0)", "above_valence_band_eV": {"HSE06": 2.2, "r2SCAN": 1.74, "r2SCAN_in_the_large_cell": 1.66}, "below_conduction_band_in_HSE06_eV": 0.02}]}, "P_Si": {"stable_charges_in_HSE06": [1], "charge_transition_levels": []}}, "states": [{"method": "HSE06, with r²SCAN's change to the finer mesh in its energy", "charge": 3, "stable_for_fermi_levels_eV": [0.0, 0.31], "net_spin_μB": 0, "structure": "One O lies on a 4-fold site of C, with 3 Si at 1.89 Å. One P lies 0.37 Å from a 4-fold site of Si, with 3 C at 1.73 Å. Those two atoms are 2.48 Å apart.", "energy_eV": {"HSE06": -436.947}, "of_which_Kumagai_Oba_correction_eV": 1.331, "nearest_atoms": ["O 0.72 -0.72 -0.72", "P -0.72 0.72 0.72", "C -1.56 1.56 -0.54", "C -1.56 -0.54 1.56", "C 0.54 1.56 1.56", "Si 1.74 -1.74 0.51", "Si -0.51 -1.74 -1.74", "Si 1.74 0.51 -1.74"]}, {"method": "HSE06, with r²SCAN's change to the finer mesh in its energy", "charge": 2, "stable_for_fermi_levels_eV": [0.31, 1.03], "net_spin_μB": 1, "structure": "One P lies 0.32 Å from a 4-fold site of Si, with 3 C at 1.78 Å. One O lies 0.39 Å from a 4-fold site of C, with 3 Si at 1.85 Å. Those two atoms are 2.60 Å apart. Its largest moments, in μB, are 0.48 on P.", "energy_eV": {"HSE06": -436.636}, "of_which_Kumagai_Oba_correction_eV": 0.604, "nearest_atoms": ["P -0.75 -0.75 -0.75", "O 0.75 0.75 0.75", "C 0.47 -1.67 -1.67", "C -1.67 0.47 -1.67", "C -1.67 -1.67 0.47", "Si 1.68 -0.55 1.68", "Si -0.55 1.68 1.68", "Si 1.68 1.68 -0.55"]}, {"method": "HSE06, with r²SCAN's change to the finer mesh in its energy", "charge": 1, "stable_for_fermi_levels_eV": [1.03, 2.23], "net_spin_μB": 0, "structure": "One P lies on a 4-fold site of Si, with 3 C at 1.84 Å. One O lies 0.59 Å from a 4-fold site of C, with 3 Si at 1.81 Å. Those two atoms are 2.65 Å apart.", "energy_eV": {"HSE06": -435.609}, "of_which_Kumagai_Oba_correction_eV": 0.155, "nearest_atoms": ["P -0.76 -0.76 -0.77", "O 0.76 0.76 0.77", "Si 1.58 -0.63 1.58", "Si -0.63 1.58 1.58", "Si 1.58 1.58 -0.63", "C -1.79 0.36 -1.79", "C 0.36 -1.79 -1.79", "C -1.79 -1.79 0.36"], "next_state_found": {"method": "HSE06, with r²SCAN's change to the finer mesh in its energy", "higher_by_eV": {"HSE06": 0.3}, "net_spin_μB": 0, "structure": "One O lies 0.33 Å from a 4-fold site of C, with 3 Si at 1.85 Å. One P lies 0.66 Å from a 4-fold site of Si, with 3 C at 1.80 Å and 3 Si at 2.59 Å. Those two atoms are 2.88 Å apart."}}], "search": {"charges_tried": [-1, 0, 1, 2, 3, 4, 5], "r2SCAN_relaxations_in_the_small_cell": 242, "r2SCAN_relaxations_in_the_main_cell": 13, "HSE06_relaxations": 6}, "host_crystal": {"lattice": "relaxed in r²SCAN", "primitive_cell_Å": ["2.1781 -2.1781 0.0000", "-2.1781 0.0000 -2.1781", "2.1781 2.1781 0.0000"], "atoms_Å": ["Si 0.0000 0.0000 0.0000", "C 1.0891 -1.0891 -1.0891"], "static_permittivity_in_r2SCAN_xx_yy_zz": [9.8, 9.8, 9.8], "supercells": {"small": {"atoms": 90, "nearest_image_Å": 10.2}, "main": {"atoms": 216, "nearest_image_Å": 13.1, "matrix": [[-3, 0, 3], [-3, 0, -3], [-3, -6, -3]], "k_point": [0.23, -0.23, -0.25]}, "large": {"atoms": 512, "nearest_image_Å": 17.4}}}, "run_times": ["search of many r²SCAN relaxations, four at a time, in the small cell, 11 runs (90 atoms): 290 to 1,007 s each on 16 vCPUs (AMD EPYC).", "r²SCAN relaxation, in the main cell, 15 runs: 47 to 134 s each on 8 vCPUs (AMD EPYC).", "HSE06 band edges, in the primitive cell (2 atoms): 6 s on 32 vCPUs (AMD EPYC).", "r²SCAN band edges, in the primitive cell, 2 runs (2 atoms): 4 to 17 s each on 32 vCPUs (AMD EPYC).", "HSE06 relaxation, in the main cell, 7 runs: 5 to 13 s each on one H100.", "r²SCAN single point, in the main cell on 2×2×2 k-points, 11 runs: 55 to 162 s each on 16 vCPUs (AMD EPYC).", "r²SCAN single point, in the main cell, 4 runs: 36 to 70 s each on 8 vCPUs (AMD EPYC, Intel Xeon).", "r²SCAN relaxation, in the large cell, 4 runs: 6 to 10 s each on one H100."]}